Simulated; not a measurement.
{"material": "amorphous Si₆₆La₃₄ oxynitride with 26% N", "nominal_atomic_percent": {"La": 12.98, "N": 16.07, "O": 45.75, "Si": 25.2}, "how_its_cells_were_made": "The learned potential PET-MAD-S 1.6 cooled 6 melts of about 99 atoms (starting temperature 3800 to 4100 K) at 83 to 91 K/ps, with its pressure corrected to DFT's, to 45% of their starting temperature, and then to 300 K in a few ps. VASP, in r²SCAN+rVV10 without spin, then relaxed each glass's atoms and volume at 0 K. Springs kept the hot anions from pairing. So fast a quench leaves more disorder than a real glass has, and the composition may really crystallise or unmix.", "cells": 6, "density": {"method": "The volume that VASP's r²SCAN+rVV10 gave after the learned potential's quench.", "known_error": "It was 4% from the measured density (root mean square) in 45 oxide glasses and dense films.", "g_per_cm3": 4.17}, "thermal_conductivity": {"method": "Calculated by the harmonic theory of Allen and Feldman, in r²SCAN+rVV10 without spin, by our plane-wave PAW DFT code. That relaxed each cell's atoms again at its volume, to 0.003 eV/Å, and found its force constants by perturbation theory, at 500 eV and Γ. They were interpolated to 4×4×4 wavevectors, with the long-ranged forces of the Born charges. A mode's diffusivity sums its couplings to the others by the heat flux, and we gave that sum's delta function a Gaussian's standard deviation of 1.3 to 1.4 meV, which is four spacings of the lower half of the modes. The modes have Bose–Einstein statistics, and the structure is frozen at every temperature. Anharmonicity, the long free paths of sound waves, any electrons' heat and a film's interfaces are left out.", "known_error": "It usually reads low, and it failed its check on films. For about 55 bulk oxide glasses at room temperature, it gave a median 0.8 of the measured value, and 0.65 to 1.1 for eight in ten. About a quarter of those were measured as diffusivities, which we multiplied by our own heat capacities. For 19 oxide and nitride films the median was 0.8 too, but that range was 0.5 to 1.6, and it predicted the changes between one laboratory's films no better than assuming none. In–Zn and In–Ga–Zn oxides read 0.45 to 0.75, and no oxide of Hf or Zr could be checked. Other temperatures are nearly unchecked, and the cold values can be much lower still, as Si₃N₄'s was at 100 K.", "numerical_tests": "In tests on three to fourteen oxide cells each, other k-points, a higher cutoff or HSE06 moved the value at 300 K by under 2%. Twice the atoms moved Al₂O₃'s by 2%, and SiO₂'s by −1 ± 8%. VASP's force constants, with our own sum, agreed within 3% in two cells.", "at_300_k_w_per_m_k": 0.683, "its_standard_error_over_the_cells": 0.02, "by_cell_at_300_k_w_per_m_k": {"1": 0.721, "2": 0.627, "3": 0.662, "4": 0.739, "5": 0.678, "6": 0.67}, "thermal_diffusivity_at_300_k_mm2_per_s": 0.347, "by_temperature_w_per_m_k": {"100 K": 0.344, "150 K": 0.472, "200 K": 0.565, "250 K": 0.632, "300 K": 0.683, "400 K": 0.752, "500 K": 0.794, "600 K": 0.821}}, "minimum_thermal_conductivity": {"method": "Cahill and Pohl's formula, for comparison, with the speeds of sound from Voigt's averages of VASP's r²SCAN+rVV10 elastic constants. For those a learned potential proposed how the ions follow a strain.", "known_error": "For about 75 oxides and nitrides, the value at 300 K was a median 1.0 times the measured one, and 0.7 to 1.6 for eight in ten. Such cells' Young's moduli average about a fifth under the measured ones, so the speeds are probably a tenth low.", "longitudinal_and_transverse_speeds_km_per_s": [5.53, 2.98], "at_300_k_w_per_m_k": 0.98, "at_high_temperature_w_per_m_k": 1.1}, "thermodynamics": {"method": "Our harmonic sums over the same r²SCAN+rVV10 modes of our DFT code, at constant volume.", "known_error": "They weren't checked against measurements. They leave out anharmonicity, expansion, the glass transition and the configurational entropy.", "heat_capacity_j_per_g_k": {"100 K": 0.19, "150 K": 0.283, "200 K": 0.359, "250 K": 0.421, "300 K": 0.472, "400 K": 0.546, "500 K": 0.593, "600 K": 0.625}, "vibrational_entropy_at_300_k_j_per_k_and_mole_of_atoms": 17.0, "zero_point_energy_mev_per_atom": 89.0}, "vibrations": {"method": "Our sums over the same harmonic r²SCAN+rVV10 modes and Allen–Feldman diffusivities of our DFT code, with the cells pooled. A participation ratio is 1 where all atoms share a mode's energy equally.", "known_error": "They weren't checked against measurements. In four cells of various glasses, VASP's wavenumbers agreed within about 5 cm⁻¹ (root mean square). So small a cell describes the lowest band poorly, and overstates a localised mode's participation ratio.", "columns": ["per cent of the modes", "their mean diffusivity in mm²/s", "per cent of the conductivity at 300 K", "their mean participation ratio at Γ", "per cent of the infrared intensity at Γ, by the Born charges of every cell"], "by_wavenumber_per_cm": {"0 to 100": [8.5, 0.574, 21.3, 0.16, 1.0], "100 to 200": [15.2, 0.396, 25.3, 0.32, 5.5], "200 to 300": [13.2, 0.347, 17.8, 0.42, 5.6], "300 to 400": [12.0, 0.326, 13.7, 0.41, 6.1], "400 to 500": [11.6, 0.316, 11.1, 0.42, 9.9], "500 to 600": [7.3, 0.246, 4.7, 0.35, 5.5], "600 to 700": [4.9, 0.14, 1.4, 0.24, 3.3], "700 to 800": [5.6, 0.133, 1.2, 0.21, 8.4], "800 to 900": [6.2, 0.139, 1.1, 0.15, 18.6], "900 to 1000": [7.5, 0.184, 1.4, 0.16, 18.3], "1000 to 1100": [5.6, 0.196, 0.8, 0.12, 13.1], "1100 to 1200": [2.0, 0.149, 0.2, 0.06, 3.8], "1200 to 1300": [0.3, 0.017, 0.0, 0.02, 0.9]}}, "dielectric_response": {"method": "Perturbation theory in r²SCAN+rVV10 by our DFT code, on a shifted 2×2×2 mesh, with the ions' part from the harmonic modes at Γ. One soft mode can dominate that part in a cell, so these are medians over every cell.", "known_error": "These weren't themselves checked against measurements. In 356 oxide cells both constants were a median 2% above those of a method in VASP, whose static constant erred by about 25% against measured oxides. That one was 1.6 to 1.8 times too high for five of nine films with much La or Zr, and only 0.4 to 0.6 of the four highest measured constants, those of Nb₂O₅, SrTa₂O₆, LaLuO₃ and a bismuth borate.", "electronic_dielectric_constant": 3.46, "static_dielectric_constant": 12.5, "mean_born_charges_e": {"La": 4.01, "N": -2.38, "O": -2.05, "Si": 3.18}}, "run_times": ["r²SCAN+rVV10 relaxation, perturbation theory with a field and Allen–Feldman sums in our DFT code, 6 runs (97 to 102 atoms): 386 to 646 s each on 16 vCPUs (AMD EPYC)."]}